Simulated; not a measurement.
{"formula": "Nb3V4Sn2", "space_group": "P-3m1", "property": "optical response and colour of a metal", "method": {"name": "r²SCAN", "program": "dft", "known_error": "In our tests on 21 metals, its reflectance near 633 nm missed the measured one by 4 percentage points in the median, but by 19 to 28 in copper, TiN and AuAl₂, and in an earlier test by 38 in VN."}, "notes": ["The spectrum is that of independent particles, without local fields or spin–orbit coupling. The free electrons' damping isn't calculated, but taken as 0.1 eV. The transitions between bands are smeared by 0.1 eV, and their lifetimes, which would smooth peaks and dips, are left out.", "A reflectance is a flat surface's at normal incidence, and the colour is that of its mirror reflection in daylight. They and ε are means over polarisations. The film is free-standing and has that mean ε, and the sunlight is AM1.5G. The sphere is far smaller than the wavelength, and a value for a range is a mean over photon energy. The dip is the lowest clear local minimum from 390 to 750 nm, and its place is only rough.", "These are the figures of the magnetic order that is given, and can change much with that order. The plasma energy and colour can be far off if the moments are false.", "The lowest plasmon is taken as the first energy at which ε₁ rises through zero with an ε₂ under 2, or under 5 if that zero is sharp. The strongest peak of energy loss can lie far higher. Over 8 eV ε₁ often grazes zero, so the plasmon can be many eV wide, and another zero could have counted. Its energy hasn't been tested against measurement.", "The remaining notes are on the crystal's structure and ground state.", "r²SCAN can give a metal moments that are too large, or that the real one lacks, and can choose the wrong order.", "r²SCAN's large moments on V made several metals' volumes over 5% too large in our tests."], "values": {"unscreened_plasma_energy_of_free_electrons_eV": 1.5, "least_unscreened_plasma_energy_over_polarisations_eV": 1.3, "polarisation_of_plasmon_and_onset": "across c", "lowest_plasmon_eV": 19.14, "interband_onset_eV": null, "reflectance_percent": {"450 nm": 59, "550 nm": 55, "633 nm": 54, "650 nm": 53}, "permittivity_at_633_nm": {"ε1": 16, "ε2": 27}, "dip_in_reflectance": {"wavelength_nm": 690, "reflectance_percent": 52}, "interband_ε2": {"0.5 eV": 51, "0.75 eV": 50, "1 eV": 33, "1.25 eV": 29, "1.5 eV": 28, "2 eV": 28, "3 eV": 24, "5 eV": 11}, "colour_CIELAB": {"L*": 79, "a*": -1, "b*": -3, "C*": 3}, "sunlight_absorbed_by_an_opaque_piece_percent": 44, "daylight_through_a_10_nm_film_percent": 14, "width_of_hyperbolic_range_eV": 0.0, "absorption_of_a_small_sphere_in_water_um2_per_um3": {"400 to 700 nm": 8.2, "700 to 1350 nm": 3.6}, "mean_interband_ε2_from_800_to_2500_nm": 37}, "structure": {"cell": {"a": 4.55, "c": 8.469}, "sites": [["Nb", "1a", 0, 0, 0], ["Nb", "2d", "1/3", "2/3", 0.4307], ["V", "2c", 0, 0, 0.3388], ["V", "2d", "1/3", "2/3", 0.1027], ["Sn", "2d", "1/3", "2/3", 0.7727]], "relaxed_in": "r²SCAN", "starting_structure": "a calculated one from the Alexandria database"}, "ground_state": {"method": "r²SCAN", "program": "dft", "energy_above_hull_meV_per_atom": 29, "magnetic_order": "antiferromagnetic"}, "notes_on_the_results": {"notes": ["The free electrons' plasma energy is 1.50 eV (1.6 across c and 1.3 along c). The plasmon is given for light polarised across c, where the crystal conducts best. That polarisation's ε₁ first rises through zero at 0.13 eV, but with an ε₂ of 73 that is too damped to count as a plasmon. The lowest zero that is sharp, or has little loss, is the plasmon at 19.14 eV.", "Up to 8 eV, the mean ε₂ of the transitions between bands has local peaks of 58 at 0.4 eV and 31 at 2.4 eV. For light polarised across c, the ε₂ of the transitions between bands is already over 1 at 0.3 eV, the lowest energy that is looked at, so no onset is given. A clear window, in which it stays under 1 just above the plasmon, is looked for only where the plasmon lies under 5 eV.", "The absorption of a small sphere of it in water has no strong, clear peak between 0.5 and 5 eV, but rises to 49 μm² per μm³ by 5 eV. The sphere's plasmon needs ε₁ near −3.5 and a small ε₂.", "From 2.72 eV to 3.16 eV, ε₁ is negative for one polarisation and positive for another. But to count as hyperbolic it has to be larger in size than ε₂ in both, and no such range is 0.05 eV wide. Within that stretch it comes nearest at 2.80 eV, where ε is −2.6 + 28i across c and 2.3 + 26i along c."]}, "run_times": {"this_property": ["r²SCAN single point with independent-particle optics (9 atoms, 726 k-points, 141 bands, k·p interpolation between the k-points, spin-polarised): 75 s on 16 vCPUs (AMD EPYC)."]}}